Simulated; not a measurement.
{"molecule": "Cu(O2CH)", "what": "How (formato)copper ionises, takes up an electron and breaks into ions, in the gas", "formula": "CHCuO2", "ligands": {"O2CH": "formato"}, "about": "Each species is calculated as one molecule in vacuum, in its lowest form found. Molecules are chosen to fill series, and some have never been made.", "series": ["The ions of M(O2CH), in the gas", "The ions of CuX, in the gas", "Ions by the loss of O2CH from M(O2CH), in the gas", "Ions by the loss of X from CuX, in the gas"], "method": {"program": "PySCF 2.15.1, with density fitting. Our own code converges most of its orbitals, by direct minimisation, moves the atoms, and does some of its sums in a faster order.", "structures": "Relaxed in ωB97X-D3(BJ) and def2-TZVP (def2-SVP on C and H past 12 atoms), with core potentials beyond Kr, and with diffuse s and p functions for an anion. Differences of its forces gave the harmonic vibrations. Hirshfeld's charges and spins rest on spherical, spin-restricted Hartree–Fock atoms in their ground configurations, with fractional fillings.", "search": "A neutral's shapes, conformers and spins were searched with the learned potential OrbMol-v2, and then with DFT. Each ion was relaxed in its likely spins, first in def2-SVP, from the neutral's structure, from forms that the potential proposed and, with up to 8 atoms, from stretched and bent ones. It's the lowest form that any start reached, even if its bonds changed. Other isomers weren't searched for, and may lie lower.", "energies": "Differences of single points on those structures, with all electrons and scalar relativity (X2C), in x2c-TZVPPall with diffuse s, p and d functions (on H, x2c-TZVPall with a diffuse s). Each electronic state is the lowest found in ωB97X-D3(BJ), and the other methods start from it. Open shells are unrestricted, and so is a singlet where that was found to lower it. The main method is ωB97M-V, whose VV10 term is added after convergence, and B2GP-PLYP is a double hybrid. Each species has the spin that is lowest in ωB97M-V, unless all three other functionals put another lower. PBE0, and r²SCAN more so, tend to spread a hole or an extra electron too widely, which makes such ions too stable. An anion counts only if it holds its electron, in ωB97M-V and at its own structure, since the energy of one that doesn't depends on the basis.", "CCSD(T)": "On BHandHLYP's determinant of the same state, in x2c-QZVPPall with diffuse s to f functions (on H, x2c-TZVPPall with diffuse s and p). The empty orbitals are cut to the natural ones with fillings over about 10⁻⁴, and MP2 adds the rest. The valence is correlated, with the outer core of groups 1 to 12 and the filled d shell of groups 13 and 14. It isn't extrapolated to a complete basis.", "shared_terms": "Every method's value includes the same spin–orbit shift, from two-component X2C with Boettger's screening, in a split-valence basis, with 30% exact and 70% non-collinear Slater exchange, whose spin part is scaled where a transition metal's spin would otherwise change. In tests that scaling itself lowered a state by up to 0.14 eV (2% of an ionisation energy), and which states had it isn't recorded. The shift can also miss much of a degenerate level's lowering, which matters most in small radicals of heavy metals. Adiabatic values and thresholds are for 0 K, with the same unscaled zero-point energies. Vertical ones have none. An affinity is positive where the anion lies below the neutral.", "neutrals_whose_search_was_refined_in_PBE0-D3(BJ)_in_dft": ["O2CH"]}, "checks_against_measurements": ["On 24 measured vertical ionisation energies of transition metals' compounds (d⁰ and d¹⁰ halides and oxides, metallocenes and two carbonyls), ωB97M-V is off by a mean of 0.22 eV (2.3%), which passes the limit of 5% that was set beforehand, as do its trends. It had no case like this one, so this counts as unchecked.", "On 23 measured adiabatic ionisation energies of transition metals' compounds (small oxides, carbonyls, Cp compounds and three monofluorides), ωB97M-V is off by a mean of 0.22 eV (2.9%), which passes the limit of 5% that was set beforehand, as do its trends. It had no case like this one, so this counts as unchecked.", "On 36 measured adiabatic electron affinities of transition metals' compounds (mostly oxides and carbonyls, with only two halides), ωB97M-V is off by a mean of 0.20 eV (9.8%), which passes the limit of 12% that was set beforehand, as do its trends. It had no case like this one, so this counts as unchecked.", "On 14 measured vertical detachment energies (two thirds of them of metal halides' closed-shell anions), ωB97M-V is off by a mean of 0.13 eV (2.7%), but that is too few to judge. It gave no value for 1 more. Its mean signed error is -2.0%, and its largest is 0.22 eV. Its differences between related molecules are 17% off, and 5 of the 5 that are clearly not zero have the right sign. The other methods' mean errors are PBE0-D3(BJ) 11.1% on 14, r²SCAN-D4 15.0% on 14, B2GP-PLYP-D3(BJ) 5.4% on 14, CCSD(T) 1.2% on 14.", "On 16 measured thresholds of dissociative ionisation (of halomethanes, three hydrides and three carbonyls), ωB97M-V is off by a mean of 0.25 eV (2.1%), which passes the limit of 3% that was set beforehand, as do its trends. It had no case like this one, so this counts as unchecked.", "Vertical affinities and the other thresholds have no check of their own."], "check_of_the_search": "120 of these molecules, of up to 25 atoms, were drawn at random and calculated again from other starts, with twice the search. Of 63 main-group ones, 59 kept their ionisation energies and adiabatic affinity within 0.05 eV (about 0.5% of an ionisation energy), and in 1 a value changed by over 0.2 eV or only one search found the ion. Of 57 with a transition metal, 54 kept their ionisation energies and adiabatic affinity within 0.05 eV (about 0.5% of an ionisation energy), and in none a value changed by over 0.2 eV or only one search found the ion.", "check_in_a_second_code": "Psi4 1.11 repeated ωB97M-V's single points for 56 small molecules drawn at random, from its own first guess and with no search for the electronic state. Of 99 adiabatic ionisation energies and affinities, 88 agree within 0.02 eV (about 0.2% of an ionisation energy, or 1% of an affinity), and 9 differ by over 0.1 eV. In 8 of those Psi4's total energies are the higher, as they would be if it stopped in a higher state. The median difference is 0.3 meV. ", "doubts": ["Some of these results are doubtful; see the notes after them."], "ionisation": {"vertical_ionisation_energy": {"eV": {"ωB97M-V": 9.38, "PBE0-D3(BJ)": 9.17, "r²SCAN-D4": 8.9, "B2GP-PLYP-D3(BJ)": 10.17, "CCSD(T)": 9.61}, "agreement": "They agree on its sign, and span 1.27 eV (14% of ωB97M-V's).", "of_which_eV": {"spin–orbit": 0.0}}, "adiabatic_ionisation_energy": {"eV": {"ωB97M-V": 8.99, "PBE0-D3(BJ)": 8.8, "r²SCAN-D4": 8.56, "B2GP-PLYP-D3(BJ)": 9.71, "CCSD(T)": 9.18}, "agreement": "They agree on its sign, and span 1.15 eV (13% of ωB97M-V's).", "of_which_eV": {"zero-point": 0.01, "spin–orbit": 0.0}}, "the_ion's_relaxation_from_the_neutral's_structure_in_ωB97M-V_eV": -0.4, "the_orbital_that_is_emptied_in_ωB97M-V": {"percent_on": {"O 2p": 51, "Cu 3d": 46}, "rms_radius_Å": 1.5, "without_that_electron_it_is_a": "doublet"}}, "attachment": {"vertical_electron_affinity": {"eV": {"ωB97M-V": 0.83, "PBE0-D3(BJ)": 0.98, "r²SCAN-D4": 1.18, "B2GP-PLYP-D3(BJ)": 0.89, "CCSD(T)": 0.91}, "agreement": "They agree on its sign, and span 0.35 eV (42% of ωB97M-V's).", "of_which_eV": {"spin–orbit": 0.0}}, "adiabatic_electron_affinity": {"the_ion_is": "rearranged", "eV": {"ωB97M-V": 1.13, "PBE0-D3(BJ)": 1.29, "r²SCAN-D4": 1.47, "B2GP-PLYP-D3(BJ)": 1.22, "CCSD(T)": 1.16}, "agreement": "They agree on its sign, and span 0.34 eV (30% of ωB97M-V's).", "of_which_eV": {"zero-point": 0.03, "spin–orbit": 0.0}}, "anion's_vertical_detachment_energy": {"the_ion_is": "rearranged", "eV": {"ωB97M-V": 1.55, "PBE0-D3(BJ)": 1.67, "r²SCAN-D4": 1.86, "B2GP-PLYP-D3(BJ)": 1.61, "CCSD(T)": 1.62}, "agreement": "They agree on its sign, and span 0.31 eV (20% of ωB97M-V's).", "of_which_eV": {"spin–orbit": 0.0}}, "the_ion's_relaxation_from_the_neutral's_structure_in_ωB97M-V_eV": -0.28, "the_extra_electron's_orbital_in_the_relaxed_anion_in_ωB97M-V": {"percent_on": {"Cu 4s": 74, "O 2p": 6, "beyond the free atoms' filled and partly filled shells": 14}, "rms_radius_Å": 2.1, "without_that_electron_it_is_a": "singlet"}, "notes": ["Cu(O2CH)⁻ has 1 stretched or broken Cu–O bond (3.14 Å).", "A spectrum is unlikely to show the adiabatic value, since that form is so unlike the neutral, and a barrier may lie between them.", "In the search's def2-SVP, the lowest form with the neutral's bonds is a doublet 0.1 eV higher, which may not be a minimum."]}, "breaking": {"a_threshold_is": "The least energy that an electron has to bring, for two parts at rest in their lowest forms. An ion can appear later than that, since no barrier or rate of breaking is calculated, and attachment happens only at the molecule's resonances, which aren't calculated either. A negative threshold means that the step gives out energy. To break a bond into neutrals or an ion pair, an electron usually has to excite the molecule first, which can take several eV more than the energy given. Only the breaks that are listed were calculated, and another, such as one within a ligand or the loss of H2 or HX, may need less.", "breaks": [{"parts": [{"species": "Cu", "name": "copper atom", "spins": {"Cu": "doublet", "Cu⁺": "singlet", "Cu⁻": "singlet"}, "in_ωB97M-V_eV": {"adiabatic ionisation energy": 7.7, "adiabatic electron affinity": 1.09}}, {"species": "O2CH", "name": "the neutral radical of the formato ligand", "spins": {"O2CH": "doublet", "O2CH⁺": "singlet", "O2CH⁻": "singlet"}, "in_ωB97M-V_eV": {"adiabatic ionisation energy, to O2CH⁺ (rearranged)": 7.45, "adiabatic electron affinity": 3.5}, "notes": ["O2CH⁺ has 1 stretched or broken C–H bond (1.91 Å) and 1 new O–H contact at a bonding distance (0.99 Å).", "In the search's def2-SVP, the lowest form with the neutral's bonds is a triplet 4.2 eV higher, which may not be a minimum."]}], "thresholds": [{"bond dissociation energy at 0 K": "Cu(O2CH) → Cu + O2CH", "eV": {"ωB97M-V": 3.69, "PBE0-D3(BJ)": 3.33, "r²SCAN-D4": 3.32, "B2GP-PLYP-D3(BJ)": 3.7, "CCSD(T)": 3.86}, "agreement": "They agree on its sign, and span 0.54 eV (15% of ωB97M-V's).", "of_which_eV": {"zero-point": -0.14, "spin–orbit": 0.0}}, {"dissociative ionisation": "e⁻ + Cu(O2CH) → Cu⁺ + O2CH + 2 e⁻", "eV": {"ωB97M-V": 11.38, "PBE0-D3(BJ)": 11.32, "r²SCAN-D4": 11.59, "B2GP-PLYP-D3(BJ)": 11.53, "CCSD(T)": 11.6}, "agreement": "They agree on its sign, and span 0.28 eV (2% of ωB97M-V's).", "of_which_eV": {"zero-point": -0.14, "spin–orbit": 0.0}, "dissociation_energy_of_Cu(O2CH)⁺_into_these_in_ωB97M-V_eV": 2.39}, {"dissociative ionisation": "e⁻ + Cu(O2CH) → Cu + O2CH⁺ (rearranged) + 2 e⁻", "eV": {"ωB97M-V": 11.13, "PBE0-D3(BJ)": 10.98, "r²SCAN-D4": 11.12, "B2GP-PLYP-D3(BJ)": 11.05, "CCSD(T)": 11.28}, "agreement": "They agree on its sign, and span 0.30 eV (3% of ωB97M-V's).", "of_which_eV": {"zero-point": -0.04, "spin–orbit": 0.0}, "dissociation_energy_of_Cu(O2CH)⁺_into_these_in_ωB97M-V_eV": 2.14}, {"dissociative attachment": "e⁻ + Cu(O2CH) → Cu⁻ + O2CH", "eV": {"ωB97M-V": 2.6, "PBE0-D3(BJ)": 2.24, "r²SCAN-D4": 2.08, "B2GP-PLYP-D3(BJ)": 2.64, "CCSD(T)": 2.62}, "agreement": "They agree on its sign, and span 0.56 eV (22% of ωB97M-V's).", "of_which_eV": {"zero-point": -0.14, "spin–orbit": 0.0}, "dissociation_energy_of_Cu(O2CH)⁻_into_these_in_ωB97M-V_eV": 3.73}, {"dissociative attachment": "e⁻ + Cu(O2CH) → Cu + O2CH⁻", "eV": {"ωB97M-V": 0.19, "PBE0-D3(BJ)": -0.01, "r²SCAN-D4": 0.11, "B2GP-PLYP-D3(BJ)": 0.09, "CCSD(T)": 0.28}, "agreement": "They leave its sign open, as one is within 0.05 eV of zero, and span 0.29 eV (153% of ωB97M-V's).", "of_which_eV": {"zero-point": -0.08, "spin–orbit": 0.0}, "dissociation_energy_of_Cu(O2CH)⁻_into_these_in_ωB97M-V_eV": 1.33}, {"ion pair": "e⁻ + Cu(O2CH) → Cu⁺ + O2CH⁻ + e⁻", "eV": {"ωB97M-V": 7.89, "PBE0-D3(BJ)": 7.98, "r²SCAN-D4": 8.39, "B2GP-PLYP-D3(BJ)": 7.92, "CCSD(T)": 8.03}, "agreement": "They agree on its sign, and span 0.50 eV (6% of ωB97M-V's).", "of_which_eV": {"zero-point": -0.08, "spin–orbit": 0.0}}]}], "notes": ["In ωB97M-V the lowest dissociative ionisation here is e⁻ + Cu(O2CH) → Cu + O2CH⁺ (rearranged) + 2 e⁻, at 11.13 eV. It's the lowest in the other methods too.", "Of the thresholds given, the lowest whose ion keeps its own bonds is e⁻ + Cu(O2CH) → Cu⁺ + O2CH + 2 e⁻, at 11.38 eV.", "In ωB97M-V the lowest dissociative attachment here is e⁻ + Cu(O2CH) → Cu + O2CH⁻, at 0.19 eV. It's the lowest in the other methods too."]}, "structures": [{"species": "Cu(O2CH)", "spin": "singlet", "spins_relaxed": ["singlet", "triplet"], "starts_relaxed": {"by the learned potential": 30, "by DFT": 10}, "in_ωB97X-D3(BJ)": {"parts": [{"part": "Cu", "count": 1, "Hirshfeld_charge_e": 0.49}, {"part": "O2CH", "count": 1, "distances_Å": {"Cu–O": [2.084, 2.084]}, "Hirshfeld_charge_e": -0.5}], "angles_degrees": {"O–Cu–O": [64]}, "zero_point_energy_eV": 0.629, "harmonic_wavenumbers_cm⁻¹": "177 312 341 822 1081 1333 1405 1616 3053", "atoms_Å": "Cu 0.000 0.000 0.000; O 0.010 1.887 -0.886; C -0.523 1.331 -1.883; O -0.790 0.100 -1.926; H -0.766 1.950 -2.760"}}, {"species": "Cu(O2CH)⁺", "spin": "doublet", "⟨S²⟩_in_ωB97M-V": 0.76, "starts_relaxed": {"by the learned potential": 18, "by DFT": 3}, "in_ωB97X-D3(BJ)": {"parts": [{"part": "Cu", "count": 1, "Hirshfeld_charge_e": 0.96, "Hirshfeld_spin": 0.47}, {"part": "O2CH", "count": 1, "distances_Å": {"Cu–O": [1.924, 1.925]}, "Hirshfeld_charge_e": 0.04, "Hirshfeld_spin": 0.53}], "angles_degrees": {"O–Cu–O": [67]}, "zero_point_energy_eV": 0.636, "harmonic_wavenumbers_cm⁻¹": "342 353 377 827 1079 1241 1423 1433 3183", "atoms_Å": "Cu 0.000 0.000 0.000; O 0.006 1.752 -0.797; C -0.536 1.266 -1.839; O -0.754 0.016 -1.770; H -0.791 1.868 -2.714"}}, {"species": "Cu(O2CH)⁻", "spin": "doublet", "⟨S²⟩_in_ωB97M-V": 0.75, "starts_relaxed": {"by the learned potential": 14, "by DFT": 4}, "in_ωB97X-D3(BJ)": {"parts": [{"part": "Cu", "count": 1, "Hirshfeld_charge_e": -0.29, "Hirshfeld_spin": 0.94}, {"part": "O2CH", "count": 1, "distances_Å": {"Cu–O": [1.971, 3.136]}, "Hirshfeld_charge_e": -0.71, "Hirshfeld_spin": 0.06}], "angles_degrees": {"O–Cu–O": [46]}, "zero_point_energy_eV": 0.603, "harmonic_wavenumbers_cm⁻¹": "84 180 334 764 1071 1362 1398 1701 2838", "atoms_Å": "Cu 0.000 0.000 0.000; O -0.324 1.348 -1.401; C -0.842 1.009 -2.515; O -1.208 -0.104 -2.893; H -0.966 1.870 -3.218"}}], "notes_on_the_results": {"doubts": ["The double hybrid lies 0.79 eV outside the other functionals' range for the vertical ionisation energy (and over 0.6 eV for the adiabatic ionisation energy). Either side may be wrong, as where one determinant describes a species badly."]}, "run_times": ["search over shapes, conformers and spins, with the learned potential OrbMol-v2 (5 atoms): 15 s on 4 vCPUs (AMD EPYC).", "ωB97X-D3(BJ) relaxations of a neutral species, with its vibrations, and its single points in four functionals and with spin–orbit coupling, and its ions at that structure, its Hartree–Fock orbitals and its dipole in small fields, in PySCF, 3 runs (1 to 5 atoms): 34 to 455 s each on 4 vCPUs (AMD EPYC).", "CCSD(T) in a quadruple-zeta basis, in PySCF, 6 runs (5 atoms): 92 to 610 s each on 16 vCPUs (AMD EPYC, Intel Xeon).", "search over the ions' shapes, conformers and spins, with the learned potential OrbMol-v2, 2 runs (4 to 5 atoms): 24 to 30 s each on 4 vCPUs (AMD EPYC).", "ωB97X-D3(BJ) relaxations of a cation, with its vibrations, and its single points in four functionals and with spin–orbit coupling, in PySCF, 3 runs (1 to 5 atoms): 14 to 323 s each on 4 vCPUs (AMD EPYC).", "ωB97X-D3(BJ) relaxations of an anion, with its vibrations, and its single points in four functionals and with spin–orbit coupling, in PySCF, 3 runs (1 to 5 atoms): 33 to 641 s each on 4 vCPUs (AMD EPYC).", "CCSD(T) in a quadruple-zeta basis, in PySCF, 6 runs (1 to 4 atoms): 12 to 82 s each on 4 vCPUs (AMD EPYC)."]}